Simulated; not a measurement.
{"formula": "Ge7F16", "space_group": "Cc", "property": "band gap", "method": {"name": "HSE06, without phonons or spin–orbit coupling, but for the values that name the coupling", "program": "dft", "known_error": "In our tests on ten ionic halides to which it gave 4 to 6 eV, HSE06 was 1.1 to 2.6 eV narrower than the measured band gap."}, "notes": ["HSE06's band edges were sought on its k-mesh, at points where the ground state's bands lie at or near their edges, and where its own levels pointed to a narrower gap. So a place that symmetry doesn't fix is usually taken from those bands, and is only rough.", "Coordinates of k are in the reciprocal axes of the conventional cell."], "values": {"band_gap_eV": 5.79, "gap_type": "indirect, but nearly direct", "valence_top_at": "zone-boundary point k = (1, 0, 0)", "conduction_bottom_at": "near k = (1, 0.4, 0)", "least_direct_gap_eV": 5.81, "least_direct_gap_at": "near k = (1, 0.4, 0)", "band_gap_with_spin_orbit_eV": 5.78}, "structure": {"cell": {"a": 17.753, "b": 7.405, "c": 10.041, "beta": 89.93}, "sites": [["Ge", "4a", 0, 0.0583, 0], ["Ge", "4a", 0.0712, 0.4144, 0.6649], ["Ge", "4a", 0.1373, 0.1462, 0.2889], ["Ge", "4a", 0.2181, 0.3239, 0.95], ["Ge", "4a", 0.282, 0.1679, 0.5973], ["Ge", "4a", 0.3529, 0.3911, 0.2349], ["Ge", "4a", 0.4257, 0.0692, 0.8897], ["F", "4a", 0.0624, 0.1428, 0.4365], ["F", "4a", 0.069, 0.3287, 0.2165], ["F", "4a", 0.0784, 0.0234, 0.7126], ["F", "4a", 0.138, 0.4568, 0.9039], ["F", "4a", 0.1598, 0.143, 0.0077], ["F", "4a", 0.2186, 0.4269, 0.1117], ["F", "4a", 0.2189, 0.2257, 0.7831], ["F", "4a", 0.2802, 0.4941, 0.3898], ["F", "4a", 0.3004, 0.1954, 0.9901], ["F", "4a", 0.338, 0.023, 0.7026], ["F", "4a", 0.3481, 0.3659, 0.6574], ["F", "4a", 0.3734, 0.136, 0.4486], ["F", "4a", 0.4312, 0.4956, 0.3457], ["F", "4a", 0.4464, 0.3779, 0.0875], ["F", "4a", 0.4896, 0.1147, 0.292], ["F", "4a", 0.4931, 0.0079, 0.0452]], "relaxed_in": "r²SCAN+rVV10", "starting_structure": "a calculated one from the Materials Project"}, "ground_state": {"method": "r²SCAN+rVV10", "program": "dft", "energy_above_hull_meV_per_atom": 9, "band_gap_eV": 4.95, "magnetic_order": "none"}, "notes_on_the_results": {"notes": ["The gap with spin–orbit coupling is HSE06's, less the 0.01 eV that the coupling takes from the gap in r²SCAN on this structure."]}, "run_times": {"this_property": ["HSE06 single point with band energies (46 atoms, 12 k-points, bands at 4 k-points): 92 s on 32 vCPUs (AMD EPYC).", "r²SCAN single point, 2 runs (46 atoms): 14 s (18 k-points) and 34 s (60 k-points) on 16 vCPUs (AMD EPYC).", "r²SCAN single point with band energies, 2 runs (46 atoms, 18 k-points): 25 s (bands at 16 k-points) and 44 s (bands at 49 k-points) on 16 vCPUs (AMD EPYC).", "r²SCAN+SOC single point with band energies (46 atoms, 18 k-points, with a search for the band edges over many further k-points): 5.0 min on 16 vCPUs (AMD EPYC).", "Together these used 2.7 vCPU-hours.", "Of these, the runs added for a study of the band edges with spin–orbit coupling (methods run: r²SCAN, r²SCAN+SOC) used 1.9 vCPU-hours.", "A calculation may also rest on runs that weren't added for it."]}}